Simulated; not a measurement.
{"formula": "HgSe", "space_group": "F-43m", "property": "sound speeds, the Debye temperature, and rough estimates of the thermal conductivity", "method": {"name": "Christoffel's equation for sound, starting from the crystal as relaxed in r²SCAN", "program": "dft", "run_in": "r²SCAN", "by_quantity": ["Debye temperature, longitudinal speed of sound, transverse speed of sound: r²SCAN, from the elastic constants"], "in_general": "The elastic constants, from strained cells in the ground state's own method, give the speeds and the Debye temperature. Cahill's model gives the conductivity of a glass, and Slack's formula a rough one for the crystal, with no scattering calculated and the anharmonicity guessed from Poisson's ratio. In our test on 51 measured crystals, with r²SCAN's elastic constants, Slack's was typically off by a factor of 2.6, either way. The ground state's own program gives the stresses. Our own scripts fit the elastic constants to them, and apply the published formulas."}, "structure": {"cell": {"a": 6.183}, "sites": [["Hg", "4a", 0, 0, 0], ["Se", "4c", 0.25, 0.25, 0.25]], "relaxed_in": "r²SCAN", "starting_structure": "a measured one from the Crystallography Open Database"}, "values": {"longitudinal_sound_speed_of_a_polycrystal_in_km/s": 2.95, "shear_sound_speed_of_a_polycrystal_in_km/s": 1.32, "Debye_mean_of_the_sound_speeds_in_km/s": 1.46, "highest_sound_speed_in_any_direction_in_km/s": 3.16, "lowest_sound_speed_in_any_direction_in_km/s": 0.95, "acoustic_impedance_of_a_polycrystal_in_MRayl": 23.1, "Debye_temperature_from_the_elastic_constants_in_K": 141, "least_lattice_thermal_conductivity_at_300_K_by_Cahill's_model_in_W/(m_K)": 0.32, "lattice_thermal_conductivity_at_300_K_by_Slack's_formula_in_W/(m_K)": null}, "notes_on_the_results": {"notes": ["Sound, from the elastic constants by the DFT code's r²SCAN: in a polycrystal 2.95 km/s lengthwise and 1.32 in shear, from a bulk modulus of 50.0 GPa, a shear modulus of 13.6 GPa and a density of 7.86 g/cm³. Its acoustic impedance is 23.1 MRayl.", "The three waves' speeds in km/s are 2.75, 1.64 and 1.64 along a. Over all directions they range from 0.95 to 3.16.", "Debye temperature: 141 K, from a mean speed of 1.46 km/s, which is over the single crystal's directions and weights the slowest waves most.", "Cahill's model gives 0.32 W/(m K) at 300 K for the conductivity that its lattice would have as a glass, which is roughly the least that it could have.", "In r²SCAN it is a metal, whose electrons carry and scatter heat, so Slack's estimate is left out."]}, "run_times": {"this_calculation": ["r²SCAN relaxation in a fixed cell for the elastic constants, 2 runs (2 atoms, 19×19×19 k-mesh, 3 steps): 39 to 54 s each on 16 vCPUs (Intel Xeon)."]}}